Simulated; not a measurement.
{"formula": "AcCoIrO6", "space_group": "P312", "property": "orbital make-up of the electronic states", "method": {"name": "r²SCAN+U (U = 2.3 eV on Co), with Löwdin's projections of the states", "program": "our DFT code", "known_error": "In our tests on eleven compounds of Cr to Ni, VASP's U, which acts on other orbitals than our DFT code's, gave the d states 1 to 9 points more of the valence edge, in one made the lowest empty state another band's, and moved the d states' centre up by up to 0.4 eV and the anion's p down by up to 0.6 in the five where those were compared, while another choice of orbitals often changes a share by 10 to 60% of itself."}, "notes": ["Our DFT code projects the states on free atoms' orbitals, made orthogonal by Löwdin's method, and our own script averages over energy, so counts and shares are approximate.", "A shell's centre is the mean energy of the middle 80% of its filled states, over all its element's atoms, and its marks are the means around their 10% and 90% points. Its count includes its share of the bonds, so a formally empty shell has one too.", "What a shell has below the lowest energy that is counted, as in the 2s bands of N, O and F, is left out, so its count can be short.", "Energies are from the valence-band top, and states are counted down to −12 eV. A shell may have gaps between its marks, so its centre is a mean and needn't be a level. Weight in a distant band can pull a mark far out, and the centre too.", "The U lowers the filled states of the shell that it acts on and raises the empty ones, so these figures depend on its size.", "The shares of the highest filled and the lowest empty state are means over any states that are degenerate with them. Those within 0.3 eV can differ, since a flatter band nearby can outweigh that state.", "The rest of the states lies in shells that aren't named, such as most elements' outer s, or in no orbital, as between the atoms. Most metals' empty p shells aren't projected on, so their neighbours' counts and shares take in part of that weight.", "The d shell of Ac is wide enough to take in part of the neighbours' states, so its weight in the filled states can be too high.", "The f shell of Ac is empty in the free atom, so its count is mixed in from other states, and its weight in the filled states depends much on the projection.", "These states are calculated without spin–orbit coupling, which would split Ir 5d.", "The remaining notes are on the crystal's structure and ground state.", "The magnetic orders were compared without spin–orbit coupling, which is strong on Ir, and can change which is lowest.", "r²SCAN+U can choose the wrong magnetic order, or give one to a crystal that really has none."], "caution": "The crystal's structure or ground state is in some doubt; see the notes after the results.", "values": {"filled_shells": {"Co 3d": {"electrons_per_atom": 7.1, "centre_eV": -2.42, "lower_mark_eV": -5.2, "upper_mark_eV": -0.6}, "Ac 6d": {"electrons_per_atom": 0.9, "centre_eV": -3.78, "lower_mark_eV": -6.6, "upper_mark_eV": -1.0}, "Ac 5f": {"electrons_per_atom": 0.4, "centre_eV": -3.11, "lower_mark_eV": -6.1, "upper_mark_eV": -0.7}, "Ir 5d": {"electrons_per_atom": 6.1, "centre_eV": -4.91, "lower_mark_eV": -6.8, "upper_mark_eV": -0.5}, "O 2p": {"electrons_per_atom": 4.8, "centre_eV": -3.35, "lower_mark_eV": -6.3, "upper_mark_eV": -1.0}}, "shares_within_0.3_eV_of_the_valence_band_top_percent": {"O 2p": 54, "Ir 5d": 29, "Co 3d": 11, "Ac 6d": 2, "Ac 5f": 1, "the rest": 3}, "shares_within_0.3_eV_of_the_conduction_band_bottom_percent": {"Ir 5d": 50, "O 2p": 38, "Co 3d": 5, "Ac 6d": 3, "Ac 5f": 1, "the rest": 2}, "shares_of_the_highest_filled_state_percent": {"O 2p": 50, "Ir 5d": 26, "Co 3d": 17, "Ac 6d": 2, "the rest": 5}, "shares_of_the_lowest_empty_state_percent": {"Ir 5d": 52, "O 2p": 33, "Ac 6d": 5, "Co 3d": 4, "Ac 5f": 1, "the rest": 4}}, "structure": {"cell": {"a": 5.078, "c": 5.385}, "sites": [["Co", "1a", 0, 0, 0], ["Ac", "1d", "1/3", "2/3", 0.5], ["Ir", "1e", "2/3", "1/3", 0], ["O", "6l", 0.3295, 0.0401, 0.8027]], "relaxed_in": "r²SCAN+U (U = 2.3 eV on Co)", "starting_structure": "a calculated one from the Alexandria database"}, "ground_state": {"method": "r²SCAN+U", "program": "our DFT code", "energy_above_hull_meV_per_atom": 1, "magnetic_order": "antiferromagnetic"}, "notes_on_the_results": {"notes": ["The remaining notes are on the crystal's structure and ground state.", "The crystal has moments on Ir, which has no U, and in our tests on such compounds the gap in r²SCAN+U was typically a third of HSE06's."]}, "run_times": {"this_property": ["Our DFT code, r²SCAN+U single point with density of states (18 atoms, 147 k-points, 1,014-point k-mesh for the density of states, spin-polarised): 2.6 min on 16 vCPUs (Intel Xeon)."]}}